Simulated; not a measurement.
{"title": "Si₂H₆(g) + Cl* → SiH₃* + SiH₃Cl(g), at a surface Ge atom on Cl-covered Ge(001)-2×1", "sort": "exchange with a surface group", "process": "epitaxy on Ge from the vapour, or its doping, pretreatment or contamination", "equation": "Si₂H₆(g) + Cl* → SiH₃* + SiH₃Cl(g)", "surface": "Cl-covered Ge(001)-2×1: rows of dimers, eight to a cell. Each dangling bond bears Cl. The site is a surface Ge atom. In the equation, * marks a group on the surface.", "molecules": ["disilane"], "series": [{"series": "exchange with a surface group, as the reaction changes (crystal: Ge; face: (001)-2×1; cover of the other sites: Cl; at a surface Ge atom)", "what_changes": "the reaction", "here": "Si₂H₆(g) + Cl* → SiH₃* + SiH₃Cl(g)"}, {"series": "exchange with a surface group, as the crystal changes (reaction: Si₂H₆(g) + Cl* → SiH₃* + SiH₃Cl(g); face: (001)-2×1; cover of the other sites: Cl)", "what_changes": "the crystal", "here": "Ge, at a surface Ge atom"}, {"series": "exchange with a surface group, as the face changes (reaction: Si₂H₆(g) + Cl* → SiH₃* + SiH₃Cl(g); crystal: Ge; cover of the other sites: Cl; at a surface Ge atom)", "what_changes": "the face", "here": "(001)-2×1"}, {"series": "exchange with a surface group, as the site's atoms change (reaction: Si₂H₆(g) + Cl* → SiH₃* + SiH₃Cl(g); crystal: Ge; face: (001)-2×1; cover of the other sites: Cl)", "what_changes": "the site's atoms", "here": "at a surface Ge atom"}], "method": {"slab": "The slab has 7 atomic layers, and was built at the bulk's r²SCAN+rVV10 lattice constants. Its lowest two layers are held, as is the underside's ending of H. The top's reconstruction and cover were chosen, and weren't tested against others. For this record DFT relaxed all but the 64 held atoms of the slab's 160 (Ge₁₁₂H₃₂Cl₁₆), in a periodic cell of 16.00 by 16.00 Å at 90° (2.56 nm²) that is 27.5 Å high.", "dft": "Plane-wave PAW DFT in our DFT code, with a cutoff of 510 eV (around which the plane waves fade out), the single k-point (0.25, 0.25), Gaussian smearing of 0.02 eV and a dipole correction. Each gas is one molecule in a box, at the same cutoff. Structures were converged on r²SCAN+rVV10's own forces, to 0.03 eV/Å unless a doubt says otherwise, by our optimiser, in which a learned potential only chooses the next point. Each energy is then a single point with a search for lower electronic states, magnetic ones included. The values in HSE06-D3(BJ), rev-vdW-DF2, RPBE and ωB97M-V are such single points on r²SCAN+rVV10's structures, and not those methods' own minima or saddles. RPBE has no dispersion term, so can put a state that dispersion binds, as it does a large adsorbed molecule, far too high.", "search": "Paths were searched with the potential PET-MAD (PET-MAD-S 1.6, learned from r²SCAN without spin), with D3(BJ) added. From 1 choice of reacting atoms it relaxed 95 poses with the bonds half made, tried to climb from 3 of them to saddles, and drove the bonds from 10 other starts, and found 11 paths, repeats included. 2 of the lowest paths were then tried in DFT. The record gives one that runs downhill from the gas if there is one, and otherwise the lowest, preferring those without side reactions. Each saddle has a negative curvature in DFT, and was followed down on both sides. A lower path, or another reaction altogether, may exist. Any barrier between the gas and the path's start wasn't searched for in DFT.", "zero_point_terms": "They are harmonic, from the vibrations of 13 atoms at and around the reacting bonds, with all the others held. Each is for r²SCAN+rVV10's own states, and needn't suit a method whose value is between others.", "warnings": "The optimiser's points go through the program's interface for dynamics, which can warn of a trajectory's energy whenever the search jumps to an unrelated structure. A real change of electronic state at a given structure shows against its single point, and is then listed as a doubt."}, "known_errors": ["This sort of step hasn't been checked against measurements. Where 17 of our saddles' energies from the gas were set against experiments, mostly for small molecules on silicon and metals, r²SCAN+rVV10 was off by 0.38 eV on average (70% of their mean size), and too low in 16. On the same structures the error was 0.30 eV (55%) in rev-vdW-DF2, 0.28 eV (51%) in RPBE.", "In 94 random steps of this kind, a second search with two to four times the tries found a path more than 0.1 eV lower, or one with no barrier, in 6, where barriers averaged 1.0 eV. Six slower ones hadn't ended, and neither search can find a mechanism that wasn't among its routes.", "On our structures, mostly of non-metals, VASP's single points repeated 133 of r²SCAN+rVV10's barriers to 0.008 eV on average (1% of their mean size), and 159 reaction energies to 0.012 eV (1%). A finer k-mesh moved such values by under 0.01 eV on average (under 1%), and by 0.17 eV at most.", "Energies are electronic ones, extrapolated to no smearing, with no zero-point, thermal or entropy terms and no spin–orbit coupling. They hold for this slab and coverage, and the slab's size wasn't varied for this case."], "reacting_bonds": {"site_and_mechanism": "the two bonds swap partners", "bonds_to_form": ["Si161–Ge11", "Si162–Cl159"], "bonds_to_break": ["Si161–Si162", "Ge11–Cl159"]}, "outcome": "Two saddles were found on the path.", "values": [{"quantity": "barrier", "definition": "The energy of saddle 2 less that of the path's start. It's the path's largest rise from a minimum to a later saddle.", "eV": {"r²SCAN+rVV10": 1.89, "HSE06-D3(BJ)": 1.92, "rev-vdW-DF2": 1.82, "RPBE": 2.63, "ωB97M-V": 2.02}, "agreement": "The slab's 4 methods with dispersion span 0.20 eV, or 11% of r²SCAN+rVV10's value.", "zero_point_term_to_add_eV": {"r²SCAN+rVV10": -0.03}}, {"quantity": "saddle's energy from the gas", "definition": "The energy of saddle 2 less that of the reactants apart. It's negative where the saddle lies below the gas's level.", "eV": {"r²SCAN+rVV10": 1.67, "HSE06-D3(BJ)": 1.62, "rev-vdW-DF2": 1.61, "RPBE": 2.79, "ωB97M-V": 1.75}, "agreement": "The slab's 4 methods with dispersion agree on the sign, and span 0.14 eV, or 8% of r²SCAN+rVV10's value. RPBE, without dispersion, has the same sign as r²SCAN+rVV10.", "zero_point_term_to_add_eV": {"r²SCAN+rVV10": -0.01}}, {"quantity": "reverse barrier", "definition": "The energy of saddle 2 less that of the path's end. It's the largest such rise on the way back from the path's end.", "eV": {"r²SCAN+rVV10": 2.55, "HSE06-D3(BJ)": 2.59, "rev-vdW-DF2": 2.37, "RPBE": 2.4, "ωB97M-V": 2.91}, "agreement": "The slab's 4 methods with dispersion span 0.54 eV, or 21% of r²SCAN+rVV10's value.", "zero_point_term_to_add_eV": {"r²SCAN+rVV10": -0.1}}, {"quantity": "largest rise", "definition": "Each method's own largest rise from one state to a later one, between the reactants and the products, among the states that it calculated. In r²SCAN+rVV10 it's from the path's start to saddle 2.", "eV": {"r²SCAN+rVV10": 1.89, "HSE06-D3(BJ)": 1.92, "rev-vdW-DF2": 1.82, "RPBE": 2.79, "ωB97M-V": 2.02}, "agreement": "The slab's 4 methods with dispersion span 0.20 eV, or 11% of r²SCAN+rVV10's value.", "zero_point_term_to_add_eV": {"r²SCAN+rVV10": -0.03}}, {"quantity": "adsorption energy", "definition": "The energy of the path's start less that of the reactants apart. It's negative where the gas binds, before it reacts. Only places near the reacting sites were searched.", "eV": {"r²SCAN+rVV10": -0.23, "HSE06-D3(BJ)": -0.3, "rev-vdW-DF2": -0.21, "RPBE": 0.16, "ωB97M-V": -0.27}, "agreement": "The slab's 4 methods with dispersion agree on the sign, and span 0.09 eV, or 39% of r²SCAN+rVV10's value. RPBE, without dispersion, has the opposite sign to r²SCAN+rVV10.", "zero_point_term_to_add_eV": {"r²SCAN+rVV10": 0.03}}, {"quantity": "reaction energy", "definition": "The energy of the products apart less that of the reactants apart. It's negative where the step releases energy. The surface after was relaxed from this path's end, and may not be in its lowest form.", "eV": {"r²SCAN+rVV10": -0.75, "HSE06-D3(BJ)": -0.8, "rev-vdW-DF2": -0.71, "RPBE": -0.53, "ωB97M-V": -0.88}, "agreement": "The slab's 4 methods with dispersion agree on the sign, and span 0.17 eV, or 23% of r²SCAN+rVV10's value. RPBE, without dispersion, has the same sign as r²SCAN+rVV10.", "zero_point_term_to_add_eV": {"r²SCAN+rVV10": 0.04}}, {"quantity": "reaction energy before anything leaves", "definition": "The energy of the path's end less that of the reactants apart.", "eV": {"r²SCAN+rVV10": -0.88, "HSE06-D3(BJ)": -0.98, "rev-vdW-DF2": -0.76, "RPBE": 0.39, "ωB97M-V": -1.15}, "agreement": "The slab's 4 methods with dispersion agree on the sign, and span 0.39 eV, or 44% of r²SCAN+rVV10's value. RPBE, without dispersion, has the opposite sign to r²SCAN+rVV10.", "zero_point_term_to_add_eV": {"r²SCAN+rVV10": 0.09}}, {"quantity": "desorption energy of what leaves", "definition": "The energy of the products apart less that of the path's end. It includes the surface's relaxation afterwards, and no barrier to it was searched for.", "eV": {"r²SCAN+rVV10": 0.13, "HSE06-D3(BJ)": 0.18, "rev-vdW-DF2": 0.05, "RPBE": -0.91, "ωB97M-V": 0.28}, "agreement": "The slab's 4 methods with dispersion agree on the sign, and span 0.23 eV, or 177% of r²SCAN+rVV10's value. RPBE, without dispersion, has the opposite sign to r²SCAN+rVV10.", "zero_point_term_to_add_eV": {"r²SCAN+rVV10": -0.05}}], "rate_constants": {"about": "log₁₀ of rates in s⁻¹ over one saddle at one site, by harmonic transition-state theory. Each takes its method's energies, and r²SCAN+rVV10's quantum vibrations of the atoms that the zero-point terms cover, with those under 50 cm⁻¹ raised to that. The spread is that of the methods with dispersion. It isn't the whole error, since tunnelling, other paths, anharmonic motion and the other atoms' entropy are left out. None is given where a barrier is too low for the theory, or from a molecule that the method binds by under 3kT. They haven't been checked against measurements, and aren't rates of growth or etching.", "tables": [{"of": "From the gas over saddle 2. It's for a free site and an ideal gas at 1 Torr, and holds while adsorbed molecules mostly desorb again. None is given where they would mostly fill the site.", "rates": [{"celsius": 300, "log10_per_second": {"r²SCAN+rVV10": -13.5, "HSE06-D3(BJ)": -13.0, "rev-vdW-DF2": -13.0, "RPBE": -23.4, "ωB97M-V": -14.2}, "spread_in_decades": 1.2}, {"celsius": 400, "log10_per_second": {"r²SCAN+rVV10": -11.2, "HSE06-D3(BJ)": -10.8, "rev-vdW-DF2": -10.8, "RPBE": -19.6, "ωB97M-V": -11.9}, "spread_in_decades": 1.1}, {"celsius": 500, "log10_per_second": {"r²SCAN+rVV10": -9.5, "HSE06-D3(BJ)": -9.2, "rev-vdW-DF2": -9.1, "RPBE": -16.9, "ωB97M-V": -10.1}, "spread_in_decades": 1.0}]}, {"of": "From the path's start over saddle 2. The molecule can desorb instead, so this doesn't rank gases by how readily they react.", "rates": [{"celsius": 300, "log10_per_second": {"r²SCAN+rVV10": -5.1, "HSE06-D3(BJ)": -5.3, "rev-vdW-DF2": -4.4, "RPBE": null, "ωB97M-V": -6.2}, "spread_in_decades": 1.8}, {"celsius": 400, "log10_per_second": {"r²SCAN+rVV10": -2.7, "HSE06-D3(BJ)": -2.9, "rev-vdW-DF2": -2.1, "RPBE": null, "ωB97M-V": -3.6}, "spread_in_decades": 1.5}, {"celsius": 500, "log10_per_second": {"r²SCAN+rVV10": null, "HSE06-D3(BJ)": -1.0, "rev-vdW-DF2": null, "RPBE": null, "ωB97M-V": -1.7}}]}, {"of": "Backwards from the path's end over saddle 2. The molecule can desorb instead, so this doesn't rank gases by how readily they react.", "rates": [{"celsius": 300, "log10_per_second": {"r²SCAN+rVV10": null, "HSE06-D3(BJ)": null, "rev-vdW-DF2": null, "RPBE": null, "ωB97M-V": -12.0}}, {"celsius": 400, "log10_per_second": {"r²SCAN+rVV10": null, "HSE06-D3(BJ)": null, "rev-vdW-DF2": null, "RPBE": null, "ωB97M-V": -8.3}}, {"celsius": 500, "log10_per_second": {"r²SCAN+rVV10": null, "HSE06-D3(BJ)": null, "rev-vdW-DF2": null, "RPBE": null, "ωB97M-V": -5.5}}]}]}, "notes": ["Where two minima follow each other on the path, the saddle between them wasn't located. They can differ in conformation or in bonding."], "states": {"about": "All of these are r²SCAN+rVV10's, unless a key names another method. An atom's number is its place in the cell, and a bonded neighbour is any atom within about 1.3 times the sum of the covalent radii, which at a saddle can be a mere contact. Energies count from the surface before the step, with any arriving gas far away. An imaginary wavenumber is from DFT's curvature along a direction that the optimiser's model gave, so its size is a lower limit. Stiff vibrations are the harmonic ones above 1300 cm⁻¹, of the atoms around the reacting bonds alone. Bader's charges are left out where their basins were doubtful, and on a slab with covalent bonds between like atoms, where their signs can mislead. Löwdin's are on another scale, and are too positive by the electrons that their orbitals miss, as their mean shows. A slab's gap and edges are those of the whole thin slab at its k-points, surface states and underside included, so they aren't the material's own. Those points omit Γ, so they can overstate even the slab's gap, and serve only to compare states. Where a molecule has no bound empty level, its LUMO is a state of its box. The dipole is the whole cell's, and is positive where its positive end is on top.", "in_order": [{"state": "the surface before the step", "is": "a minimum", "lengths_Å": {"Ge11–Cl159": 2.15}, "bonded_neighbours_Å": {"Ge11": "Cl159 2.15, Ge23 2.45, Ge27 2.45, Ge12 2.52", "Cl159": "Ge11 2.15"}, "loewdin_charges_e": {"Ge11": 0.32, "Cl159": -0.19, "mean of all atoms": 0.03}, "gap_eV": {"r²SCAN+rVV10": 1.75, "HSE06-D3(BJ)": 2.15}, "band_edges_from_the_vacuum_eV": {"r²SCAN+rVV10": {"highest_filled": -6.6, "lowest_empty": -4.85}, "HSE06-D3(BJ)": {"highest_filled": -6.86, "lowest_empty": -4.71}}, "dipole_e_Å": -2.05}, {"state": "the arriving gas", "is": "a molecule of Si₂H₆", "lengths_Å": {"Si161–Si162": 2.34}, "stiff_vibrations_per_cm": [2209, 2214, 2215, 2216, 2224, 2225], "bonded_neighbours_Å": {"Si161": "H166 1.48, H167 1.48, H168 1.48, Si162 2.34", "Si162": "H165 1.48, H164 1.48, H163 1.48, Si161 2.34"}, "loewdin_charges_e": {"Si161": 0.4, "Si162": 0.4, "mean of all atoms": 0.05}, "homo_lumo_gap_eV": {"r²SCAN+rVV10": 7.19, "HSE06-D3(BJ)": 7.45}}, {"state": "the path's start", "is": "a minimum", "energy_eV": -0.23, "lengths_Å": {"Si161–Ge11": 5.61, "Si162–Cl159": 3.66, "Si161–Si162": 2.34, "Ge11–Cl159": 2.15}, "stiff_vibrations_per_cm": [2202, 2209, 2211, 2215, 2222, 2229], "bonded_neighbours_Å": {"Ge11": "Cl159 2.15, Ge27 2.45, Ge23 2.45, Ge12 2.52", "Cl159": "Ge11 2.15", "Si161": "H166 1.48, H168 1.49, H167 1.49, Si162 2.34", "Si162": "H164 1.48, H165 1.49, H163 1.49, Si161 2.34"}, "loewdin_charges_e": {"Ge11": 0.32, "Cl159": -0.19, "Si161": 0.38, "Si162": 0.38, "mean of all atoms": 0.03}, "gap_eV": {"r²SCAN+rVV10": 1.74, "HSE06-D3(BJ)": 2.15}, "dipole_e_Å": -2.08}, {"state": "intermediate 1", "is": "a minimum", "energy_eV": -0.2, "lengths_Å": {"Si161–Ge11": 5.2, "Si162–Cl159": 3.76, "Si161–Si162": 2.34, "Ge11–Cl159": 2.15}}, {"state": "saddle 1", "is": "a saddle", "energy_eV": 0.91, "lengths_Å": {"Si161–Ge11": 3.11, "Si162–Cl159": 3.5, "Si161–Si162": 2.34, "Ge11–Cl159": 3.01}, "angles_deg": {"Si162–Si161–Ge11": 118, "Cl159–Ge11–Si161": 68, "Si161–Si162–Cl159": 68, "Ge11–Cl159–Si162": 92}, "imaginary_wavenumber_per_cm": 65, "stiff_vibrations_per_cm": [1785, 2202, 2236, 2256, 2258, 2276], "bonded_neighbours_Å": {"Ge11": "H166 1.76, Ge27 2.42, Ge23 2.44, Ge12 2.52", "Cl159": "Ge27 2.73", "Si161": "H167 1.48, H168 1.48, H166 1.58, Si162 2.34", "Si162": "H163 1.48, H164 1.48, H165 1.49, Si161 2.34"}, "loewdin_charges_e": {"Ge11": 0.27, "Cl159": -0.49, "Si161": 0.52, "Si162": 0.44, "mean of all atoms": 0.03}, "gap_eV": {"r²SCAN+rVV10": 1.47, "HSE06-D3(BJ)": 1.9}, "dipole_e_Å": -1.56, "other_bonds_since_the_reactants": "Ge11–H166 and Ge27–Cl159 formed"}, {"state": "intermediate 2", "is": "a minimum", "energy_eV": 0.84, "lengths_Å": {"Si161–Ge11": 3.06, "Si162–Cl159": 3.88, "Si161–Si162": 2.34, "Ge11–Cl159": 3.4}, "other_bonds_since_the_reactants": "Ge11–H166 and Ge27–Cl159 formed"}, {"state": "saddle 2", "is": "a saddle", "energy_eV": 1.67, "lengths_Å": {"Si161–Ge11": 2.82, "Si162–Cl159": 2.28, "Si161–Si162": 2.51, "Ge11–Cl159": 3.67}, "angles_deg": {"Si162–Si161–Ge11": 123, "Cl159–Ge11–Si161": 55, "Si161–Si162–Cl159": 80, "Ge11–Cl159–Si162": 102}, "imaginary_wavenumber_per_cm": 242, "stiff_vibrations_per_cm": [1668, 1999, 2160, 2180, 2182, 2241], "bonded_neighbours_Å": {"Ge11": "H166 1.77, Ge23 2.45, Ge27 2.45, Ge12 2.51, Si161 2.82", "Cl159": "Si162 2.28", "Si161": "H168 1.49, H167 1.49, H166 1.59, Si162 2.51, Ge11 2.82", "Si162": "H164 1.48, H163 1.49, H165 1.52, Cl159 2.28, Si161 2.51"}, "loewdin_charges_e": {"Ge11": 0.17, "Cl159": -0.35, "Si161": 0.4, "Si162": 0.6, "mean of all atoms": 0.03}, "gap_eV": {"r²SCAN+rVV10": 1.5, "HSE06-D3(BJ)": 1.92}, "dipole_e_Å": -1.82, "other_bonds_since_the_reactants": "Ge11–H166 formed"}, {"state": "the path's end", "is": "a minimum", "energy_eV": -0.88, "lengths_Å": {"Si161–Ge11": 2.39, "Si162–Cl159": 2.09, "Si161–Si162": 3.99, "Ge11–Cl159": 3.7}, "stiff_vibrations_per_cm": [2229, 2248, 2257, 2258, 2278, 2297], "bonded_neighbours_Å": {"Ge11": "Si161 2.39, Ge23 2.45, Ge27 2.46, Ge12 2.51", "Cl159": "Si162 2.09", "Si161": "H166 1.48, H168 1.48, H167 1.48, Ge11 2.39", "Si162": "H163 1.47, H165 1.47, H164 1.48, Cl159 2.09"}, "loewdin_charges_e": {"Ge11": -0.01, "Cl159": -0.26, "Si161": 0.47, "Si162": 0.76, "mean of all atoms": 0.03}, "gap_eV": {"r²SCAN+rVV10": 1.75, "HSE06-D3(BJ)": 2.15}, "dipole_e_Å": -1.58}, {"state": "the surface after the step", "is": "a minimum", "lengths_Å": {"Si161–Ge11": 2.39}, "stiff_vibrations_per_cm": [2236, 2259, 2262], "bonded_neighbours_Å": {"Ge11": "Si161 2.39, Ge23 2.46, Ge27 2.46, Ge12 2.51", "Si161": "H166 1.48, H168 1.48, H167 1.48, Ge11 2.39"}, "loewdin_charges_e": {"Ge11": -0.02, "Si161": 0.48, "mean of all atoms": 0.03}, "gap_eV": {"r²SCAN+rVV10": 1.75, "HSE06-D3(BJ)": 2.15}, "band_edges_from_the_vacuum_eV": {"r²SCAN+rVV10": {"highest_filled": -6.45, "lowest_empty": -4.7}, "HSE06-D3(BJ)": {"highest_filled": -6.7, "lowest_empty": -4.55}}, "dipole_e_Å": -1.83}, {"state": "the leaving gas", "is": "a molecule of SiH₃Cl", "lengths_Å": {"Si162–Cl159": 2.05}, "stiff_vibrations_per_cm": [2247, 2257, 2257], "bonded_neighbours_Å": {"Cl159": "Si162 2.05", "Si162": "H164 1.48, H165 1.48, H163 1.48, Cl159 2.05"}, "loewdin_charges_e": {"Cl159": -0.26, "Si162": 0.8, "mean of all atoms": 0.06}, "homo_lumo_gap_eV": {"r²SCAN+rVV10": 7.31, "HSE06-D3(BJ)": 7.88}}]}, "structures": {"about": "Positions in Å of the reacting groups and the atoms that hold them, with the vacuum along +z. The slab is periodic in its plane, so two bonded atoms may be printed a cell apart. The minima and saddles are r²SCAN+rVV10's.", "the path's start": "Ge11 8.73 8.00 15.33; Ge12 11.25 8.00 15.34; Ge23 8.09 6.00 14.08; Ge27 8.09 10.00 14.07; Cl159 7.96 8.04 17.34; Si161 9.11 5.63 20.40; Si162 6.86 6.28 20.35; H163 6.75 7.76 20.35; H164 6.16 5.76 19.15; H165 6.17 5.76 21.56; H166 9.85 6.15 19.23; H167 9.74 6.17 21.64; H168 9.22 4.15 20.42", "saddle 1": "Ge11 8.86 7.95 15.22; Ge12 11.38 7.98 15.27; Ge23 8.10 5.97 14.04; Ge27 7.98 9.99 14.24; Cl159 6.26 9.12 16.18; Si161 8.65 7.96 18.32; Si162 6.56 7.54 19.29; H163 5.78 8.79 19.38; H164 5.90 6.48 18.51; H165 6.89 7.03 20.65; H166 8.49 7.40 16.86; H167 9.10 9.36 18.14; H168 9.76 7.11 18.82", "saddle 2": "Ge11 8.84 7.95 15.31; Ge12 11.35 7.97 15.28; Ge23 8.11 5.99 14.04; Ge27 8.09 9.99 14.18; Cl159 6.04 9.88 16.70; Si161 8.42 8.46 18.05; Si162 6.39 9.64 18.94; H163 5.49 10.80 19.14; H164 5.71 8.42 19.44; H165 7.49 10.02 19.91; H166 7.88 7.68 16.77; H167 9.25 9.53 17.42; H168 9.38 7.50 18.67", "the path's end": "Ge11 8.76 7.96 15.47; Ge12 11.26 8.00 15.28; Ge23 8.12 6.04 14.08; Ge27 8.12 9.96 14.19; Cl159 6.00 9.90 16.99; Si161 8.41 7.64 17.81; Si162 5.56 10.16 19.02; H163 4.11 10.04 19.21; H164 6.28 9.08 19.73; H165 6.07 11.48 19.41; H166 7.04 7.16 18.05; H167 8.69 8.93 18.49; H168 9.41 6.62 18.20"}, "run_times": ["relaxations with the learned potential PET-MAD and D3(BJ) (160 atoms): 22 s on 8 vCPUs (AMD EPYC).", "search for the step's paths with the learned potential PET-MAD and D3(BJ) (168 atoms): 3,286 s on 16 vCPUs (Intel Xeon).", "r²SCAN+rVV10 relaxation in our DFT code, with the learned potential PET-MAD choosing the steps, 4 runs (160 to 168 atoms): 173 to 831 s each on 16 vCPUs (AMD EPYC, Intel Xeon).", "r²SCAN+rVV10 single point in our DFT code, with a search for lower electronic states, 10 runs (160 to 168 atoms): 317 to 546 s each on 16 vCPUs (AMD EPYC, Intel Xeon, Intel Xeon 6975P-C).", "r²SCAN+rVV10 relaxation of a molecule in our DFT code, with the learned potential PET-MAD choosing the steps, 2 runs (5 to 8 atoms): 16 to 36 s each on 8 vCPUs (AMD EPYC, Intel Xeon).", "r²SCAN+rVV10 single point of a molecule in our DFT code, with a search for lower electronic states, 2 runs (5 to 8 atoms): 25 to 28 s each on 8 vCPUs (AMD EPYC, AMD EPYC 9755).", "r²SCAN+rVV10 search for saddles and their ends in our DFT code, with the learned potential PET-MAD choosing the steps (168 atoms): 7,066 s on 16 vCPUs (AMD EPYC).", "rev-vdW-DF2 single point of a molecule in our DFT code, with a search for lower electronic states, 2 runs (5 to 8 atoms): 11 to 25 s each on 8 vCPUs (AMD EPYC, Intel Xeon).", "RPBE single point of a molecule in our DFT code, with a search for lower electronic states, 2 runs (5 to 8 atoms): 6 to 15 s each on 8 vCPUs (AMD EPYC, Intel Xeon).", "HSE06-D3(BJ) single point of a molecule in our DFT code, with a search for lower electronic states, 2 runs (5 to 8 atoms): 13 to 18 s each on 8 vCPUs (AMD EPYC, AMD EPYC 9755).", "ωB97M-V single point of a molecule in our DFT code, with a search for lower electronic states, 2 runs (5 to 8 atoms): 54 to 122 s each on 8 vCPUs (AMD EPYC, Intel Xeon).", "rev-vdW-DF2 single point in our DFT code, with a search for lower electronic states (160 atoms): 282 s on 16 vCPUs (AMD EPYC).", "RPBE single point in our DFT code, with a search for lower electronic states (160 atoms): 252 s on 16 vCPUs (AMD EPYC).", "HSE06-D3(BJ) single point in our DFT code, with a search for lower electronic states (160 atoms): 41 s on one H200.", "ωB97M-V single point in our DFT code, with a search for lower electronic states (160 atoms): 140 s on one H200.", "rev-vdW-DF2 single points on 5 structures in our DFT code, with a search for lower electronic states (168 atoms): 1,114 s on 16 vCPUs (AMD EPYC).", "RPBE single points on 5 structures in our DFT code, with a search for lower electronic states (168 atoms): 2,777 s on 16 vCPUs (Intel Xeon).", "HSE06-D3(BJ) single points on 5 structures in our DFT code, with a search for lower electronic states (168 atoms): 6,202 s on 32 vCPUs (AMD EPYC).", "ωB97M-V single points on 5 structures in our DFT code, with a search for lower electronic states (168 atoms): 19,508 s on 32 vCPUs (AMD EPYC).", "r²SCAN+rVV10 force constants by finite differences in our DFT code, 6 runs (160 to 168 atoms): 1,117 to 5,342 s each on 16 vCPUs (AMD EPYC, Intel Xeon).", "r²SCAN+rVV10 force constants by finite differences in our DFT code, 2 runs (5 to 8 atoms): 80 to 127 s each on 8 vCPUs (AMD EPYC, Intel Xeon)."]}